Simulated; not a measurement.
{"formula": "K2AgPSe4", "space_group": "Fddd", "property": "refractive index and optical absorption", "method": {"name": "r²SCAN+rVV10 by independent particles, moved to HSE06's gap, without excitons, local fields, phonons or spin–orbit coupling", "program": "dft", "known_error": "In our tests on 54 crystals with direct gaps over 1.2 eV, it missed the refractive index measured below the gap by 3% on average, while Abbe numbers were about a quarter too high, and absorption near the edge was often only half the measured."}, "notes": ["Local fields, which are strong in a molecule or a molecular ion, would lower the index most along its bonds, and can halve the birefringence.", "The onsets share the error of HSE06's gap. In our tests on 80 compounds of Cu or Ag, HSE06 missed the measured gap by 0.35 eV on average, and was usually too narrow.", "Coordinates of k are in the reciprocal axes of the conventional cell.", "The remaining notes are on the crystal's structure and ground state.", "r²SCAN+rVV10 puts Cu's and Ag's filled d levels too high, so such a compound's gap is typically 0.6 to 1.1 eV too narrow, and can close."], "values": {"refractive_index_at_long_wavelengths": 2.2, "electronic_permittivity": 4.82, "refractive_index_at_589_nm": 2.34, "refractive_index_at_589_nm_by_polarisation": {"along a": 2.43, "along b": 2.29, "along c": 2.28}, "birefringence_at_long_wavelengths": 0.131, "birefringence_at_589_nm": 0.148, "abbe_number": null, "onset_of_direct_absorption_at_1_per_μm_eV": 2.65, "onset_above_band_gap_eV": 0.36, "onset_of_direct_absorption_at_10_per_μm_eV": 3.8, "direct_absorption_at_589_nm_per_μm": 0, "efficiency_of_an_ideal_solar_cell_0.5_μm_thick_by_direct_absorption_percent": 8.2}, "structure": {"origin_choice": 2, "cell": {"a": 6.545, "b": 12.809, "c": 21.884}, "sites": [["K", "16g", 0.125, 0.125, 0.4397], ["Ag", "8a", 0.125, 0.125, 0.125], ["P", "8b", 0.125, 0.125, 0.625], ["Se", "32h", 0.0708, 0.275, 0.934]], "relaxed_in": "r²SCAN+rVV10", "starting_structure": "a calculated one, made by putting other elements into a structure from the Materials Project or the Crystallography Open Database and relaxing it with the learned potential PET-OMat"}, "ground_state": {"method": "r²SCAN+rVV10", "program": "dft", "energy_above_hull_meV_per_atom": 22, "magnetic_order": "none"}, "notes_on_the_results": {"notes": ["Every transition is moved up by 0.70 eV, which makes the least direct gap 2.63 eV, as in HSE06. The band gap in HSE06 is 2.29 eV, and without phonons nothing is absorbed between the two.", "The transition across r²SCAN+rVV10's least direct gap, at a point near k = (0.56, 0, 0), is weak: its Kane energy 2|p|²/m is 0.23 eV, as a mean over polarisations (0.00 along a, 0.00 along b and 0.68 along c). The first transition at that point whose mean Kane energy is 1 eV or more lies 1.97 eV higher.", "Some polarisation reaches 1 per μm at 2.63 eV, and at 2.73 eV all of them do, a spread of 0.11 eV. By axis, it is first reached at 2.68 eV along a, 2.73 eV along b and 2.63 eV along c.", "Up to 10 eV, the mean ε₂, smoothed by 0.1 eV, has 5 peaks, of which the lowest in energy and the most prominent are 1.4 at 2.9 eV, 4.8 at 4.6 eV, 6.3 at 5.7 eV and 8.6 at 7.5 eV.", "The mean index rises by 0.1759 from 656 to 486 nm, for an Abbe number of 7.6, which doesn't count, since the crystal absorbs at or near those wavelengths.", "Sunlight (AM1.5G) offers 9.0 mA/cm² above the band gap of 2.29 eV, of which a film 500 nm thick on a mirror, with no reflection at its front, absorbs 4.5 by direct transitions. With only the radiative loss of a perfect absorber with that gap, a film's efficiency would be 8.2%. With so indirect a gap a real film also absorbs with a phonon's help, as silicon does, and could be far more efficient."]}, "run_times": {"this_property": ["HSE06 single point with band energies (16 atoms, 24 k-points, bands at 5 k-points): 43 s on 16 vCPUs (Intel Xeon).", "r²SCAN+rVV10 single point with independent-particle optics (16 atoms, 48 k-points, 24-point k-mesh for the optics, 188 bands, k·p interpolation between the k-points): 1.7 min on 4 vCPUs (Intel Xeon).", "r²SCAN+rVV10 single point with independent-particle optics (16 atoms, 48 k-points, 1 k-point for the optics, 30 empty bands): 47 s on 4 vCPUs (Intel Xeon).", "Together these used 21 vCPU-minutes."]}}